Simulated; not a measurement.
{"formula": "Hg2SiF5", "space_group": "Cm", "property": "Bader charges", "method": {"name": "r²SCAN+rVV10, with Bader's analysis of the density", "program": "our DFT code", "known_error": "In our tests on over 100 crystals, our DFT code's and VASP's mean charges of an element differed by 0.01 e in the median, and by about 0.3 e at most, in perchlorates, where our DFT code's match a calculation with all the electrons."}, "notes": ["A Bader charge is not an oxidation state: in a salt it's usually smaller, and in an alloy it also counts how the atoms share the space.", "Our own script averages the atoms' charges, and gives any maximum of the density on a bond between two like atoms of a non-metal or metalloid to those atoms.", "Electrons between the atoms, as in an electride, count as an atom's unless the density has a maximum there.", "The values leave out spin–orbit coupling."], "structure": {"cell": {"a": 5.098, "b": 10.273, "c": 5.516, "beta": 106.15}, "sites": [["Hg", "4b", 0, 0.2133, 0], ["Si", "2a", 0.4435, 0, 0.5511], ["F", "2a", 0.1909, 0, 0.6734], ["F", "2a", 0.2242, 0, 0.2591], ["F", "2a", 0.6673, 0, 0.8403], ["F", "4b", 0.0652, 0.3622, 0.4916]], "relaxed_in": "r²SCAN+rVV10", "starting_structure": "a calculated one from the Alexandria database"}, "values": {"mean_charges_e": {"Hg": 0.47, "Si": 3.4, "F": -0.87}, "mean_basin_volumes_Å3": {"Hg": 27.5, "Si": 2.5, "F": 15.7}}, "ground_state": {"method": "r²SCAN+rVV10", "program": "our DFT code", "energy_above_hull_meV_per_atom": 44, "magnetic_order": "none"}, "run_times": {"this_property": ["Our DFT code, r²SCAN+rVV10 single point with Bader charges (8 atoms, 720 k-points): 20 s on 16 vCPUs (Intel Xeon)."]}}